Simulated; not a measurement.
{"formula": "AcMgReO6", "space_group": "P312", "property": "band gap", "method": {"name": "HSE06, without phonons or spin–orbit coupling, but for the values that name the coupling", "program": "dft", "known_error": "In our tests on 25 oxides of early transition metals to which it gave 2 to 4 eV, HSE06 missed the measured gap, mostly an edge of absorption, by 0.4 eV on average, and was usually too wide."}, "notes": ["HSE06's band edges were sought on its k-mesh, at points where the ground state's bands lie at or near their edges, and where its own levels pointed to a narrower gap. So a place that symmetry doesn't fix is usually taken from those bands, and is only rough.", "The change that spin–orbit coupling makes to the gap is from HSE06 made self-consistent with it.", "Coordinates of k are in the reciprocal axes of the conventional cell."], "values": {"band_gap_eV": 3.37, "gap_type": "indirect, but nearly direct", "valence_top_at": "near k = (0.25, −0.12, 0.08)", "conduction_bottom_at": "Γ", "least_direct_gap_eV": 3.39, "least_direct_gap_at": "Γ", "band_gap_with_spin_orbit_eV": 3.18, "gap_type_with_spin_orbit": "indirect", "least_direct_gap_with_spin_orbit_eV": 3.26}, "structure": {"cell": {"a": 5.236, "c": 5.273}, "sites": [["Mg", "1a", 0, 0, 0], ["Ac", "1d", "1/3", "2/3", 0.5], ["Re", "1e", "2/3", "1/3", 0], ["O", "6l", 0.3588, 0.0583, 0.7954]], "relaxed_in": "r²SCAN", "starting_structure": "a calculated one from the Alexandria database"}, "ground_state": {"method": "r²SCAN", "program": "dft", "energy_above_hull_meV_per_atom": 12, "band_gap_eV": 2.39, "band_gap_with_spin_orbit_eV": 2.23, "magnetic_order": "none"}, "run_times": {"this_property": ["HSE06 single point with band energies, 2 runs (9 atoms): 36 s (81 k-points, bands at 5 k-points) and 44 s (4×4×4 k-mesh, bands at 3 k-points) on 16 vCPUs (Intel Xeon).", "HSE06+SOC single point with band energies (9 atoms, 4×4×4 k-mesh, bands at 3 k-points): 7.2 min on 32 vCPUs (Intel Xeon).", "Together these used 4.2 vCPU-hours."]}}